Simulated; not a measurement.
{"formula": "RbTi2Br8", "space_group": "P-1", "property": "plasma frequency and Fermi velocity", "method": {"name": "r²SCAN+U+rVV10 (U = 1.4 eV on Ti)", "program": "The DFT code and BoltzTraP2 26.3.1", "known_error": "In our tests on 28 metals, its plasma frequencies missed the measured ones by 13% in the median and were mostly too high, most of all in the magnets Fe and FeSn, at 1.7 and 2.6 times the measured."}, "notes": ["BoltzTraP2 interpolated the bands from 842 irreducible k-points. The sums over the Fermi surface are at 300 K, without spin–orbit coupling. The plasma frequency is Drude's, unscreened. All electrons are taken to have one mean free path λ, which isn't calculated. Correlations that make electrons heavier are left out.", "These figures depend on the U, and this method can leave a real Mott insulator metallic.", "These are the figures of the magnetic order that is given, and can change much with that order.", "The remaining notes are on the crystal's structure and ground state.", "r²SCAN+U+rVV10 can choose the wrong magnetic order, or give one to a crystal that really has none.", "A U can give moments to a compound with one d electron that really has none, as it does the metal SrVO₃, and VO₂, whose ions really pair.", "With a U, an order of the d orbitals can distort a crystal far more than it really does."], "caution": "The crystal's structure or ground state is in some doubt; see the notes after the results.", "structure": {"cell": {"a": 6.733, "b": 6.754, "c": 9.425, "alpha": 90.22, "beta": 90.66, "gamma": 119.33}, "sites": [["Rb", "1a", 0, 0, 0], ["Ti", "2i", 0.3341, 0.6693, 0.2547], ["Br", "2i", 0.0011, 0.6755, 0.3263], ["Br", "2i", 0.3183, 0.3253, 0.3246], ["Br", "2i", 0.3261, 0.0025, 0.6732], ["Br", "2i", 0.3351, 0.6706, 0.0003]], "relaxed_in": "r²SCAN+U+rVV10 (U = 1.4 eV on Ti)", "starting_structure": "a calculated one from the Alexandria database"}, "values": {"plasma_frequency_eV": 0.28, "rms_fermi_velocity_1e5_m_per_s": 0.3, "resistivity_times_mean_free_path_1e-16_ohm_m2": 201, "lowest_plasma_frequency_eV": 0.22, "highest_plasma_frequency_eV": 0.35, "resistivity_times_mean_free_path_along_best_axis_1e-16_ohm_m2": 135, "resistivity_times_mean_free_path_along_worst_axis_1e-16_ohm_m2": 305, "spin_polarisation_of_current_percent": 100}, "ground_state": {"method": "r²SCAN+U+rVV10", "program": "dft", "energy_above_hull_meV_per_atom": 112, "magnetic_order": "ferromagnetic", "kind_of_order_is_decided_in_this_method": false}, "notes_on_the_results": {"notes": ["The plasma frequency is 0.35 eV at 18° from [110], 0.26 at 16° from [011] and 0.22 at 19° from [1−10], with a root mean square of 0.28.", "The resistivity times λ is 135 × 10⁻¹⁶ Ω m² at 17° from [110], 237 at 7° from [011] and 305 at 14° from [1−11], with a harmonic mean of 201.", "The mean plasma frequency is 0.28 eV for the majority spin and 0.00 eV for the minority spin, which add in squares. In these sums the two spins have 1.17 and 0.00 states per eV and atom. With one relaxation time, the current's spin polarisation is 100%, in favour of the majority spin.", "The remaining notes are on the crystal's structure and ground state.", "The crystal's relaxation began in space group P-3m1 with 11 atoms in the primitive cell, and didn't keep that symmetry.", "The magnetic order is undecided, since the lowest states are too close to rank with confidence.", "The ground state's Fermi level lies less than 0.1 eV above a gap of about 2.1 eV, with 1 electron between them for every 11 atoms, and about 0.1 eV below a gap of about 0.7 eV, with 1 hole between them for every 11 atoms.", "The crystal comes out as a metal with its U, which suits insulators: a U favours moments, and an order of charges or orbitals that would open a gap can be missed."]}, "run_times": {"this_property": ["r²SCAN+U+rVV10 single point with band energies, 5 runs (11 atoms, 320 k-points, spin-polarised): from 43 s (bands at 114 k-points) to 88 s (bands at 842 k-points) on 16 vCPUs (Intel Xeon), summing to 5.3 min.", "BoltzTraP2, band interpolation and Boltzmann transport, 3 runs (11 atoms, 2 bands): from 2 s (114 irreducible k-points) to 4 s (842 irreducible k-points) on 4 vCPUs (Intel Xeon), summing to 8 s.", "Together these used 86 vCPU-minutes."]}}